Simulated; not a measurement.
{"step": "SiH2N(CH3)2* → N(CH3)2* + SiH2*", "face": "CsCl-type RuSi(110)", "about": "Part of a network of reactions for the thermal atomic layer deposition of RuSi on itself. The slab was cut from the crystal at rev-vdW-DF2's lattice (a = 2.931 Å), and is 6.3 Å thick, with its lowest 50% of atoms held and Ru and Si outermost. In rev-vdW-DF2 it had the lowest surface energy of 8 endings of 5 low-index faces that aren't polar, each in its smallest cell, at chemical potentials midway between those of the film's equilibria with its two neighbouring solids. In rev-vdW-DF2's tests of this slab with Cl, CO and an adatom, a finer k-mesh than the energies' moved an energy of adsorption by up to 0.03 eV (1.5%), a wider cell (where the site was the same) by 0.02 eV (1.1%), and more held layers by 0.04 eV (2.2%), where the percentages are of those energies' mean size. The film is taken to be this form of the crystal, though it may grow in another, or be amorphous.", "method": "Plane-wave PAW DFT in our DFT code. rev-vdW-DF2 made the structures and vibrations, from starts that learned potentials proposed, and r²SCAN+rVV10, optB88-vdW and RPBE are single points on those structures. optB88-vdW is close kin to rev-vdW-DF2, so their agreement shows little, and RPBE has no dispersion, so it binds large fragments too weakly. A star marks what is adsorbed. Each fragment is alone in its cell on a clean face, where a film that grows is crowded and rough. Energies are electronic, with no zero-point energy unless they say so. The slab is Ru32Si32, with its lowest 32 atoms held, in a cell of 0.97 nm² by 22.5 Å, with a dipole correction. Its k-mesh is 2×2 shifted for structures and 3×3 for energies, which are extrapolated from a Gaussian smearing of 0.2 eV. Each energy had a search for lower electronic states. rev-vdW-DF2's also tested for a magnet, and the other methods have spin only where it found one. Wavenumbers are with the slab held still, so by the reduced mass the stretch of a bond to one of its atoms is too low, by up to about half where that atom is much the lighter. Reactants and products are each at their lowest found, and apart, from runs that aren't among those timed here. Atoms count as bonded within 1.22 times the sum of their covalent radii plus 0.1 Å, and hollows of different stacking aren't told apart.", "search": "The learned potential PET-MAD began 18 scans and 40 guesses with the bonds half made, and refined the lowest, which it also tried at 24 other places. Another learned potential climbed from 32 copies of the lowest tops. DFT tried 2 of the lowest paths, and a lower one may exist. Moves between sites and conformers are taken to be faster than the step. One calculator jumped between all these structures, which is the likely cause of any warning on its trajectory's energy.", "known_errors": ["Against 15 barriers of small molecules on Ru, Rh, Ir and NiAl, derived from measurements (three are those of functionals that match molecular beams, one of them RPBE), the mean absolute error was 0.41 eV (46% of the mean size) in rev-vdW-DF2, 0.50 (55%) in r²SCAN+rVV10, 0.35 (39%) in optB88-vdW and 0.16 (18%) in RPBE. On average rev-vdW-DF2 put the 7 from the gas 0.56 eV (77%) too low, the 5 splittings on the surface 0.29 eV (31%) too low and the 3 recombinations 0.28 eV (22%) too high. In rev-vdW-DF2, 29 differences between them of over 0.2 eV (0.87 on average) were 58% off, and 86% had the right sign. So rev-vdW-DF2 missed our pass mark (0.2 eV and 25%, with differences under 50% off and 85% right in sign). RPBE met it. Trends between faces are barely tested. No measured case had a halogen, a precursor or a large ligand, or was on Mo or a silicide.", "A random 162 steps were searched again on PET-MAD alone, about three times as hard and from another seed. In rev-vdW-DF2 its top was over 0.1 eV lower (about 14% of a typical barrier) in 24, and that much higher in 11. Only 10 of the lower ones were converged saddles that lead to the products, and those were at most 0.5 eV lower.", "As a test of the program alone, VASP made r²SCAN+rVV10 single points on the same structures for 1099 steps of smaller fragments without spin. Its barriers differed from our DFT code's by a mean 0.004 eV (0.6% of their mean size), and by at most 0.03."], "outcome": "The top is a saddle that was converged on DFT's forces, with a negative curvature along its mode. DFT relaxations from its two sides gave the structures before and after it. Those could stop at 0.05 eV/Å, so either may be a shelf and no true minimum.", "top_above_the_reactants_eV": {"rev-vdW-DF2": 1.17, "r²SCAN+rVV10": 1.21, "optB88-vdW": 1.11, "RPBE": 1.13, "range": "0.10 eV, 9% of their mean size (0.10 eV without RPBE)"}, "reaction_energy_eV": {"rev-vdW-DF2": 1.01, "r²SCAN+rVV10": 1.12, "optB88-vdW": 0.95, "RPBE": 1.01, "range": "0.17 eV, 17% of their mean size (0.17 eV without RPBE)", "signs": "agree"}, "rates": {"about": "By transition-state theory, at kT/h over the highest in free energy of the top and the two sides, with no tunnelling, diffusion or count of equivalent paths. Where two fragments meet, a constant is per site, and is to be multiplied by both coverages. The adsorbate's atoms vibrate harmonically on a rigid slab, with imaginary modes and those under 50 cm⁻¹ raised to that, which understates the entropy of what is loosely bound.", "°C": [200, 300, 400], "forward": {"rev-vdW-DF2_zero_point_change_to_the_top_eV": -0.08, "rev-vdW-DF2_prefactor_over_the_top_at_300_°C_per_s": "1.8e+13", "log10_rate_constant_per_s": {"rev-vdW-DF2": [1.5, 3.6, 5.1], "r²SCAN+rVV10": [1.2, 3.3, 4.9], "optB88-vdW": [2.2, 4.2, 5.6], "RPBE": [2.0, 4.0, 5.4], "range": [1.0, 0.9, 0.7], "range_without_RPBE": [1.0, 0.9, 0.7]}}, "backward": {"rev-vdW-DF2_zero_point_change_to_the_top_eV": -0.03, "rev-vdW-DF2_prefactor_over_the_top_at_300_°C_per_s": "3.6e+12", "log10_rate_constant_per_s": {"rev-vdW-DF2": [11.1, 11.4, 11.6], "r²SCAN+rVV10": [11.9, 12.0, 12.1], "optB88-vdW": [11.2, 11.4, 11.6], "RPBE": [11.6, 11.8, 11.9], "range": [0.8, 0.6, 0.5], "range_without_RPBE": [0.8, 0.6, 0.5]}}}, "in_rev-vdW-DF2": {"apart": {"SiH2N(CH3)2*": "N to 1 Si; Si to 2 Ru and 1 Si; H to 1 Ru", "N(CH3)2*": "N to 1 Ru and 1 Si", "SiH2*": "Si to 2 Ru and 2 Si"}, "along_the_path": {"before": {"eV_against_the_top_on_the_structures_mesh": -1.17, "parting_N5–Si10_Å": 1.86, "bonded": "N to 1 Si; Si to 2 Ru and 1 Si; H to 1 Ru"}, "top": {"eV_against_the_top_on_the_structures_mesh": 0.0, "parting_N5–Si10_Å": 3.37, "bonded": "N to 1 Si; Si to 2 Ru and 1 Si; H to 1 Ru"}, "after": {"eV_against_the_top_on_the_structures_mesh": -0.1, "parting_N5–Si10_Å": 3.76, "bonded": "N to 1 Ru and 1 Si; Si to 2 Ru and 1 Si; H to 1 Ru"}}, "at_the_top": {"bonds_to_the_slab_Å": {"N5–Si(s)": [1.77], "Si10–Ru(s)": [2.32, 2.42], "Si10–Si(s)": [2.36], "H12–Ru(s)": [1.71]}, "own_bonds_Å": {"C1–N5": 1.46, "N5–C6": 1.46, "Si10–H11": 1.5, "Si10–H12": 1.8}, "bader_charge_e": -0.46, "bader_charges_e": {"C1": 0.33, "N5": -1.38, "C6": 0.33, "Si10": 1.18}, "work_function_eV": {"clean": 5.14, "with_it": 4.28}, "d_band_centre_of_the_bonded_atoms_when_clean_eV": -1.33, "largest_move_of_a_slab_atom_Å": 0.7, "wavenumbers_cm-1": "46 90 97 134 191 213 229 279 285 295 355 439 467 512 532 863 932 1032 1066 1111 1145 1230 1382 1396 1404 1428 1430 1453 1668 2110 2861 2886 2918 2934 2942 3015", "structure_Å": "C1 0.00 0.00 3.25; H2 1.01 -0.04 3.69; H3 -0.73 0.00 4.08; H4 -0.10 0.94 2.70; N5 -0.21 -1.14 2.37; C6 -0.07 -2.41 3.07; H7 -0.16 -3.25 2.36; H8 -0.87 -2.52 3.83; H9 0.91 -2.48 3.57; Si10 -3.06 0.51 1.65; H11 -3.29 0.62 3.13; H12 -3.56 -1.22 1.70; Si(s) -0.73 -1.09 0.67; Si(s) -4.46 1.42 -0.02; Ru(s) -1.64 1.14 -0.07; Ru(s) -3.36 -1.23 0.01"}}, "doubts": ["Some of these results are doubtful; see the notes after them."], "notes_on_the_results": {"doubts": ["On a rigid slab the saddle has no imaginary mode, so its lowest one is left out of the rates."]}, "run_times": ["a search for a fragment's poses with the learned potential PET-MAD (76 atoms): 305 s on 16 vCPUs (AMD EPYC).", "a search for a step's saddles with the learned potential PET-MAD (76 atoms): 580 s on 16 vCPUs (AMD EPYC).", "rev-vdW-DF2 search for a saddle and its ends in our DFT code, with the learned potential PET-MAD choosing the steps (76 atoms): 427 s on 16 vCPUs (AMD EPYC).", "rev-vdW-DF2 relaxation of a slab in our DFT code (64 atoms): 22 s on 16 vCPUs (AMD EPYC).", "rev-vdW-DF2 single point on a slab in our DFT code, with a search for lower electronic states, 3 runs (64 to 76 atoms): 13 to 327 s each on 16 vCPUs (AMD EPYC, Intel Xeon).", "r²SCAN+rVV10 single point on a slab in our DFT code, with a search for lower electronic states, 2 runs (64 to 76 atoms): 57 to 191 s each on 16 vCPUs (AMD EPYC, Intel Xeon).", "optB88-vdW single point on a slab in our DFT code, with a search for lower electronic states, 2 runs (64 to 76 atoms): 25 to 52 s each on 16 vCPUs (AMD EPYC, Intel Xeon).", "RPBE single point on a slab in our DFT code, with a search for lower electronic states, 2 runs (64 to 76 atoms): 15 to 39 s each on 16 vCPUs (AMD EPYC, Intel Xeon).", "searches for saddles and their ends with a learned potential, and not DFT (76 atoms): 7 s on one shared H100.", "rev-vdW-DF2 force constants of an adsorbate by finite differences in our DFT code, 2 runs (76 atoms): 372 to 395 s each on 16 vCPUs (AMD EPYC)."]}